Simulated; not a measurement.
{"formula": "C16H8Br2O4", "space_group": "C2/c", "property": "refractive index and optical absorption", "method": {"name": "r²SCAN+rVV10 by independent particles, moved to HSE06's gap, without excitons, local fields, phonons or spin–orbit coupling", "program": "dft", "known_error": "In our tests on three crystals of molecules or rare-gas atoms the refractive index was 6 to 9% too high, partly because their relaxed cells are denser than the measured ones."}, "notes": ["Local fields, which are strong in a molecule or a molecular ion, would lower the index most along its bonds, and can halve the birefringence, though they hardly changed a carbonate's.", "The onsets rest on HSE06's gap, which is too narrow in such crystals, and leave out excitons, which lower a real edge and so take back much of that error, or reverse it. In our two tests, that gap lay 0.3 and 0.4 eV above the measured edge of absorption.", "Coordinates of k are in the reciprocal axes of the conventional cell.", "The remaining notes are on the crystal's structure and ground state.", "In a crystal of molecules, the gap in r²SCAN+rVV10 was typically 35 to 45% narrower than by G₀W₀ in our tests."], "values": {"refractive_index_at_long_wavelengths": 1.82, "electronic_permittivity": 3.31, "refractive_index_at_589_nm": 1.87, "refractive_index_at_589_nm_by_polarisation": {"at 28° from c": 1.62, "along b": 1.9, "at 11° from a": 2.05}, "birefringence_at_long_wavelengths": 0.384, "birefringence_at_589_nm": 0.429, "abbe_number": 24, "onset_of_direct_absorption_at_1_per_μm_eV": 4.36, "onset_above_band_gap_eV": 0.01, "onset_of_direct_absorption_at_10_per_μm_eV": 4.69, "direct_absorption_at_589_nm_per_μm": 0, "efficiency_of_an_ideal_solar_cell_0.5_μm_thick_by_direct_absorption_percent": 0.0}, "structure": {"cell": {"a": 13.168, "b": 7.733, "c": 14.031, "beta": 107.39}, "sites": [["C", "8f", 0.0016, 0.0649, 0.1289], ["C", "8f", 0.0374, 0.2241, 0.097], ["C", "8f", 0.0399, 0.2274, 0.7236], ["C", "8f", 0.0423, 0.3416, 0.4179], ["C", "8f", 0.0603, 0.0948, 0.6586], ["C", "8f", 0.0999, 0.1003, 0.3705], ["C", "8f", 0.1125, 0.3544, 0.727], ["C", "8f", 0.1442, 0.1542, 0.6298], ["H", "8f", 0.0509, 0.4748, 0.4412], ["H", "8f", 0.1295, 0.4756, 0.7666], ["H", "8f", 0.1597, 0.0261, 0.3506], ["H", "8f", 0.186, 0.1051, 0.5803], ["O", "8f", 0.127, 0.2668, 0.3982], ["O", "8f", 0.1761, 0.3117, 0.6703], ["Br", "8f", 0.1693, 0.2676, 0.0769]], "relaxed_in": "r²SCAN+rVV10", "starting_structure": "a measured one from the Crystallography Open Database"}, "ground_state": {"method": "r²SCAN+rVV10", "program": "dft", "energy_above_hull_meV_per_atom": 394, "magnetic_order": "none"}, "notes_on_the_results": {"notes": ["Every transition is moved up by 0.81 eV, which makes the least direct gap 4.36 eV, as in HSE06. That is also its band gap, to within 0.02 eV.", "The transition across r²SCAN+rVV10's least direct gap, at the zone-boundary point k = (0.5, 0.5, 0), is weak: its Kane energy 2|p|²/m is 0.61 eV, as a mean over polarisations. The first transition at that point whose mean Kane energy is 1 eV or more lies 1.03 eV higher.", "Some polarisation reaches 1 per μm at 4.36 eV, and at 4.83 eV all of them do, a spread of 0.47 eV. The first polarisation lies at 29° from a and the last at 35° from c, 79° apart.", "Up to 11 eV, the mean ε₂, smoothed by 0.1 eV, has 5 peaks, of which the lowest in energy and the most prominent are 4.7 at 5.4 eV, 3.3 at 6.6 eV, 2.1 at 7.9 eV and 2.7 at 9.9 eV.", "The remaining notes are on the crystal's structure and ground state.", "Its volume ends 5% smaller than in the measured structure from which it began. The calculation leaves out thermal and zero-point expansion."]}, "run_times": {"this_property": ["HSE06 single point with band energies (60 atoms, 15 k-points, bands at 6 k-points): 92 s on 32 vCPUs (Intel Xeon).", "r²SCAN+rVV10 single point with independent-particle optics (60 atoms, 30 k-points, 267 bands, k·p interpolation between the k-points): 45 s on 16 vCPUs (Intel Xeon).", "r²SCAN+rVV10 single point with independent-particle optics (60 atoms, 30 k-points, 1 k-point for the optics, 95 empty bands): 30 s on 16 vCPUs (Intel Xeon).", "Together these used 69 vCPU-minutes."]}}